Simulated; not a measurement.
{"formula": "Ti8VBi2", "space_group": "C2/m", "property": "magnetic moments under pressure", "method": {"name": "r²SCAN, from cells of slightly less and more volume with the shape and atoms relaxed, at 0 K", "program": "dft", "known_error": "In our tests of r²SCAN on three strongly magnetic metals, the net moment's fall with pressure was within 12% of the measured one in two of them, but three times too small in YFe₂, and in 29 crystals whose d ln m/d ln V was 1 or more, another meta-GGA found no magnetic order in half, and typically differed by a factor of two in the rest."}, "notes": ["The values leave out spin–orbit coupling.", "The remaining notes are on the crystal's structure and ground state.", "r²SCAN can give a metal moments that are too large, or that the real one lacks, and can choose the wrong order."], "structure": {"cell": {"a": 14.406, "b": 4.81, "c": 6.292, "beta": 112.11}, "sites": [["Ti", "4i", 0.1021, 0, 0.4075], ["Ti", "4i", 0.1374, 0, 0.8763], ["Ti", "4i", 0.3375, 0, 0.8365], ["Ti", "4i", 0.4957, 0, 0.2514], ["V", "2a", 0, 0, 0], ["Bi", "4i", 0.3061, 0, 0.3244]], "relaxed_in": "r²SCAN", "starting_structure": "a calculated one from the Alexandria database"}, "values": {"log_moment_slope_with_log_volume": 4.1, "hydrostatic_bulk_modulus_GPa": 92.9}, "ground_state": {"method": "r²SCAN", "program": "dft", "energy_above_hull_meV_per_atom": 78, "magnetic_order": "antiferromagnetic"}, "notes_on_the_results": {"notes": ["With 2% less and more volume (steps of 0.02 in ln V), and the shape and atoms relaxed, in the same magnetic order, the pressure changes by +1.95 and −1.76 GPa, which is a bulk modulus of 92.9 GPa. Each 1% of volume changes a by 0.43%, b by 0.23% and c by 0.39%, and the angles too.", "The integral of the spin density's size, which is 0.60 μB per atom, changes by −8.37% when squeezed and by +8.03% when stretched, so d ln m/d ln V is 4.10."]}, "run_times": {"this_property": ["r²SCAN relaxation in a fixed cell, 9 runs (22 atoms, 240 k-points, spin-polarised): from 98 s (2 steps) to 3.4 min (4 steps) on 16 vCPUs (Intel Xeon), summing to 23 min."]}}